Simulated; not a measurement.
{"series": "Exchange of hydroxide, oxide or water for C₁₀H₁₆N₂O₈, to give M(IV) with 1 × ethylenediaminetetraacetate, at a net charge of 0", "what_changes": "the element M", "about": "These values are gathered from the members' own records, and the series may have further members that aren't given here. A pair of members is compared in the methods that have both. The methods disagree on it if two put it in opposite orders, each by more than any stated margin, and it's otherwise too close to tell if one is within that margin. Signs are counted likewise. A percentage is null where the mean size is within the margin. Agreement between methods doesn't show that they're right.", "quantities": [{"quantity": "log₁₀ K of exchange, with 12 outer waters", "methods_and_checks": ["Single points in def2-TZVPD and SMD water, with any CCSD(T) in a local approximation (DLPNO) and near its basis limit, on B3LYP-D4's structures and vibrations of the lowest forms that a learned potential proposed, at 25 °C. Any CCSD(T) has ωB97M-V's outer waters. All methods share their arrangements, which scatter by about 6 kJ/mol a solute, so small differences between members may be chance. We found too few measured constants of this sort to check it. As a rough guide, this is the check of our binding constants. Against 553 binding constants that were measured, or follow from measured constants, ωB97M-V's values with 12 outer waters were 2.5 powers of ten off on average (50% of their mean size), with a mean error of +1.8."], "members": [{"member": "Ti", "note": "[Ti(OH)₄(H₂O)₂] + C₁₀H₁₆N₂O₈ ⇌ [Ti(C₁₀H₁₂N₂O₈)(H₂O)] + 5 H₂O.", "ωB97M-V": 19.6, "PBE0-D3(BJ)": 22.6, "r²SCAN-D4": 18.7}, {"member": "Zr", "note": "[Zr(OH)₄(H₂O)₂] + C₁₀H₁₆N₂O₈ ⇌ [Zr(C₁₀H₁₂N₂O₈)(H₂O)₂] + 4 H₂O.", "ωB97M-V": 29.1, "PBE0-D3(BJ)": 28.5, "r²SCAN-D4": 25.1}, {"member": "Sn", "note": "[Sn(OH)₄(H₂O)₂] + C₁₀H₁₆N₂O₈ ⇌ [Sn(C₁₀H₁₂N₂O₈)(H₂O)₂] + 4 H₂O.", "ωB97M-V": 16.1, "PBE0-D3(BJ)": 15.5, "r²SCAN-D4": 13.4}, {"member": "Hf", "note": "[Hf(OH)₄(H₂O)₂] + C₁₀H₁₆N₂O₈ ⇌ [Hf(C₁₀H₁₂N₂O₈)(H₂O)₂] + 4 H₂O.", "ωB97M-V": 30.8, "PBE0-D3(BJ)": 30.7, "r²SCAN-D4": 27.3}], "agreement": {"margin": 0.5, "all methods": {"on_each_member's_sign": {"agree": 4, "disagree": 0}, "on_each_pair's_order": {"agree": 6, "disagree": 0}}, "PBE0-D3(BJ) against ωB97M-V": {"on_each_member's_sign": {"agree": 4, "disagree": 0}, "on_each_pair's_order": {"agree": 6, "disagree": 0}, "mean_difference": 0.425, "mean_absolute_difference_as_percent_of_the_mean_size": 4.5, "mean_absolute_difference_in_changes_between_members_as_percent_of_their_mean_size": 21.1}, "r²SCAN-D4 against ωB97M-V": {"on_each_member's_sign": {"agree": 4, "disagree": 0}, "on_each_pair's_order": {"agree": 6, "disagree": 0}, "mean_difference": -2.78, "mean_absolute_difference_as_percent_of_the_mean_size": 11.6, "mean_absolute_difference_in_changes_between_members_as_percent_of_their_mean_size": 18.8}}}, {"quantity": "log₁₀ K of exchange, with no outer waters", "methods_and_checks": ["Single points in def2-TZVPD and SMD water, with any CCSD(T) in a local approximation (DLPNO) and near its basis limit, on B3LYP-D4's structures and vibrations of the lowest forms that a learned potential proposed, at 25 °C. Each species' form was chosen by ωB97M-V, allowing for outer waters, and so needn't be its lowest without them, or in another method. We found too few measured constants of this sort to check it. As a rough guide, this is the check of our binding constants. Against 553 binding constants that were measured, or follow from measured constants, ωB97M-V's values with no outer waters were 9.3 powers of ten off on average (185% of their mean size), with a mean error of +9.3."], "members": [{"member": "Ti", "note": "[Ti(OH)₄(H₂O)₂] + C₁₀H₁₆N₂O₈ ⇌ [Ti(C₁₀H₁₂N₂O₈)(H₂O)] + 5 H₂O.", "ωB97M-V": 27.6, "PBE0-D3(BJ)": 29.1, "r²SCAN-D4": 26.3, "LC-ωPBE-D3(BJ)": 30.3}, {"member": "Zr", "note": "[Zr(OH)₄(H₂O)₂] + C₁₀H₁₆N₂O₈ ⇌ [Zr(C₁₀H₁₂N₂O₈)(H₂O)₂] + 4 H₂O.", "ωB97M-V": 35.8, "PBE0-D3(BJ)": 34.9, "r²SCAN-D4": 31.9, "LC-ωPBE-D3(BJ)": 37.7}, {"member": "Sn", "note": "[Sn(OH)₄(H₂O)₂] + C₁₀H₁₆N₂O₈ ⇌ [Sn(C₁₀H₁₂N₂O₈)(H₂O)₂] + 4 H₂O.", "ωB97M-V": 24.3, "PBE0-D3(BJ)": 24.2, "r²SCAN-D4": 22.7, "LC-ωPBE-D3(BJ)": 25.5}, {"member": "Hf", "note": "[Hf(OH)₄(H₂O)₂] + C₁₀H₁₆N₂O₈ ⇌ [Hf(C₁₀H₁₂N₂O₈)(H₂O)₂] + 4 H₂O.", "ωB97M-V": 36.5, "PBE0-D3(BJ)": 34.9, "r²SCAN-D4": 32.0, "LC-ωPBE-D3(BJ)": 38.1}], "agreement": {"margin": 0.5, "all methods": {"on_each_member's_sign": {"agree": 4, "disagree": 0}, "on_each_pair's_order": {"agree": 5, "disagree": 0, "too_close_to_tell": 1}}, "PBE0-D3(BJ) against ωB97M-V": {"on_each_member's_sign": {"agree": 4, "disagree": 0}, "on_each_pair's_order": {"agree": 5, "disagree": 0, "too_close_to_tell": 1}, "mean_difference": -0.275, "mean_absolute_difference_as_percent_of_the_mean_size": 3.3, "mean_absolute_difference_in_changes_between_members_as_percent_of_their_mean_size": 22.5}, "r²SCAN-D4 against ωB97M-V": {"on_each_member's_sign": {"agree": 4, "disagree": 0}, "on_each_pair's_order": {"agree": 5, "disagree": 0, "too_close_to_tell": 1}, "mean_difference": -2.83, "mean_absolute_difference_as_percent_of_the_mean_size": 9.1, "mean_absolute_difference_in_changes_between_members_as_percent_of_their_mean_size": 26.6}, "LC-ωPBE-D3(BJ) against ωB97M-V": {"on_each_member's_sign": {"agree": 4, "disagree": 0}, "on_each_pair's_order": {"agree": 5, "disagree": 0, "too_close_to_tell": 1}, "mean_difference": 1.85, "mean_absolute_difference_as_percent_of_the_mean_size": 6.0, "mean_absolute_difference_in_changes_between_members_as_percent_of_their_mean_size": 10.7}}}, {"quantity": "the product's shortest bond from the centre to that ligand, in Å", "methods_and_checks": ["B3LYP-D4 in C-PCM water, with no outer waters. Each species' form was chosen by ωB97M-V, allowing for outer waters, and so needn't be its lowest without them, or in another method."], "members": [{"member": "Ti", "note": "In [Ti(C₁₀H₁₂N₂O₈)(H₂O)].", "B3LYP-D4": 1.914}, {"member": "Zr", "note": "In [Zr(C₁₀H₁₂N₂O₈)(H₂O)₂].", "B3LYP-D4": 2.114}, {"member": "Sn", "note": "In [Sn(C₁₀H₁₂N₂O₈)(H₂O)₂].", "B3LYP-D4": 2.119}, {"member": "Hf", "note": "In [Hf(C₁₀H₁₂N₂O₈)(H₂O)₂].", "B3LYP-D4": 2.116}]}]}